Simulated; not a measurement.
{"formula": "VRu5Ga4", "space_group": "P4/mmm", "property": "electric field gradients and quadrupole couplings", "method": {"name": "r²SCAN", "program": "dft", "known_error": "In our tests on 74 crystals, 83 quadrupole couplings of various elements lay typically 10% from the measured ones, and within 25% four times in five, though small ones can be far off."}, "notes": ["The gradients are for atoms at rest. Vzz is the tensor's principal value of largest size. A coupling is the size of eQVzz/h, for the isotope's tabulated quadrupole moment Q (Stone, IAEA, INDC(NDS)-0833, 2021). A site's number counts its element's sites in the structure's order."], "caution": "Some of these results are doubtful; see the notes after them.", "values": {"sites": {"V": {"Vzz_1e21_V_per_m2": 1.87, "asymmetry": 0.0, "isotope": "51V", "quadrupole_coupling_size_MHz": 2.35, "highest_NQR_line_MHz": 0.505}, "Ru1": {"Vzz_1e21_V_per_m2": -0.61, "asymmetry": 0.0, "isotope": "101Ru", "quadrupole_coupling_size_MHz": 6.84, "highest_NQR_line_MHz": 2.05}, "Ru2": {"Vzz_1e21_V_per_m2": -4.61, "asymmetry": 0.0, "isotope": "101Ru", "quadrupole_coupling_size_MHz": 51.2, "highest_NQR_line_MHz": 15.4}, "Ru3": {"Vzz_1e21_V_per_m2": null}, "Ga1": {"Vzz_1e21_V_per_m2": -0.62, "asymmetry": 0.0, "Vzz_axis": "along c", "isotope": "69Ga", "quadrupole_coupling_size_MHz": 2.57, "highest_NQR_line_MHz": 1.29}, "Ga2": {"Vzz_1e21_V_per_m2": -0.08, "asymmetry": 0.0, "Vzz_axis": "along c", "isotope": "69Ga", "quadrupole_coupling_size_MHz": 0.348, "highest_NQR_line_MHz": 0.174}}}, "structure": {"cell": {"a": 3.003, "c": 14.919}, "sites": [["V", "1a", 0, 0, 0], ["Ru", "1d", 0.5, 0.5, 0.5], ["Ru", "2h", 0.5, 0.5, 0.0963], ["Ru", "2h", 0.5, 0.5, 0.2974], ["Ga", "2g", 0, 0, 0.2012], ["Ga", "2g", 0, 0, 0.3997]], "relaxed_in": "r²SCAN", "starting_structure": "a calculated one from the Alexandria database"}, "ground_state": {"method": "r²SCAN", "program": "dft", "energy_above_hull_meV_per_atom": 33, "magnetic_order": "none"}, "notes_on_the_results": {"notes": ["In 10²¹ V/m², Vzz comes out as +0.06 (asymmetry 0.00) at Ru3. That isn't given as a value, since it changes much with the k-points.", "At Ga2, a coarser mesh of k-points changes the gradient by 16%.", "By Löwdin's projections, Ga1's p orbital along the axis of Vzz holds 0.79 electrons, and the two across it 0.73 each on average; Ga2's p orbital along the axis of Vzz holds 0.72 electrons, and the two across it 0.72 each on average. These counts move charge from anions to cations, so they compare only between sites with like neighbours, and to about 0.03 electron. In our tests an imbalance of under 0.2 electron followed the gradient poorly.", "At V, Ru1 and Ru2, a coarser mesh of k-points may change the gradient by up to a quarter, or by 0.04 × 10²¹ V/m² where it is small."]}, "run_times": {"this_property": ["r²SCAN single point with electric field gradients (10 atoms, 2,888 k-points): 18 s on 16 vCPUs (AMD EPYC).", "r²SCAN single point with electric field gradients (10 atoms, 1,350 k-points): 36 s on 4 vCPUs (AMD EPYC).", "r²SCAN single point (10 atoms, 676 k-points): 27 s on 4 vCPUs (AMD EPYC).", "Together these used 9.0 vCPU-minutes."]}}